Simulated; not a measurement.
{"formula": "MoP", "space_group": "P-6m2", "property": "plasma frequency and Fermi velocity", "method": {"name": "r²SCAN", "program": "The DFT code and BoltzTraP2 26.3.1", "known_error": "In our tests on 28 metals, its plasma frequencies missed the measured ones by 13% in the median and were mostly too high, most of all in the magnets Fe and FeSn, at 1.7 and 2.6 times the measured."}, "notes": ["BoltzTraP2 interpolated the bands from 484 irreducible k-points. The sums over the Fermi surface are at 300 K, without spin–orbit coupling. The plasma frequency is Drude's, unscreened. All electrons are taken to have one mean free path λ, which isn't calculated. Correlations that make electrons heavier are left out."], "structure": {"cell": {"a": 3.235, "c": 3.182}, "sites": [["Mo", "1a", 0, 0, 0], ["P", "1d", "1/3", "2/3", 0.5]], "relaxed_in": "r²SCAN", "starting_structure": "a measured one from the Crystallography Open Database"}, "values": {"plasma_frequency_eV": 5.51, "rms_fermi_velocity_1e5_m_per_s": 6.73, "resistivity_times_mean_free_path_1e-16_ohm_m2": 11.4, "lowest_plasma_frequency_eV": 5.21, "highest_plasma_frequency_eV": 6.06, "resistivity_times_mean_free_path_along_best_axis_1e-16_ohm_m2": 9.17, "resistivity_times_mean_free_path_along_worst_axis_1e-16_ohm_m2": 12.9}, "ground_state": {"method": "r²SCAN", "program": "dft", "energy_above_hull_meV_per_atom": 0, "magnetic_order": "none"}, "notes_on_the_results": {"notes": ["The plasma frequency is 5.21 eV in the ab plane and 6.06 along c, with a root mean square of 5.51.", "The resistivity times λ is 12.9 × 10⁻¹⁶ Ω m² in the ab plane and 9.17 along c, with a harmonic mean of 11.4."]}, "run_times": {"this_property": ["r²SCAN single point with band energies, 3 runs (2 atoms, 12×12×12 k-mesh): from 4 s (bands at 192 k-points) to 6 s (bands at 484 k-points) on 4 vCPUs (AMD EPYC), summing to 14 s.", "BoltzTraP2, band interpolation and Boltzmann transport, 2 runs (2 atoms, 2 bands): 6 s (192 irreducible k-points) and 9 s (484 irreducible k-points) on 4 vCPUs (Intel Xeon).", "Together these used 1.9 vCPU-minutes."]}}